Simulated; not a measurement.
{"formula": "PbMgNpO6", "space_group": "P-31c", "property": "orbital make-up of the electronic states", "method": {"name": "r²SCAN, with Löwdin's projections of the states", "program": "our DFT code", "known_error": "In our tests on 61 crystals, our DFT code and VASP agreed within 0.05 eV on a centre and 1 point on a share nine times in ten, but another choice of orbitals often changes a share by 10 to 60% of itself, and typically moves a centre by 0.1 eV, or by 0.3 for an early metal's d and 0.7 for a metal's p."}, "notes": ["Our DFT code projects the states on free atoms' orbitals, made orthogonal by Löwdin's method, and our own script averages over energy, so counts and shares are approximate.", "A shell's centre is the mean energy of the middle 80% of its filled states, over all its element's atoms, and its marks are the means around their 10% and 90% points. Its count includes its share of the bonds, so a formally empty shell has one too.", "What a shell has below the lowest energy that is counted, as in the 2s bands of N, O and F, is left out, so its count can be short.", "Energies are from the valence-band top, and states are counted down to −12 eV, or −17 for Pb 6s. A shell may have gaps between its marks, so its centre is a mean and needn't be a level. Weight in a distant band can pull a mark far out, and the centre too.", "In reality the 5f states of Np are much changed by spin–orbit coupling and by correlation, which are left out, so their figures are only a rough guide.", "The shares of the highest filled and the lowest empty state are means over any states that are degenerate with them. Those within 0.3 eV can differ, since a flatter band nearby can outweigh that state.", "The rest of the states lies in shells that aren't named, such as most elements' outer s, or in no orbital, as between the atoms. Most metals' empty p shells aren't projected on, so their neighbours' counts and shares take in part of that weight.", "The d shell of Np is wide enough to take in part of the neighbours' states, so its weight in the filled states can be too high.", "These states are calculated without spin–orbit coupling, which would split Pb 6p.", "The remaining notes are on the crystal's structure and ground state.", "A partly filled 5f shell has several states in r²SCAN, and a calculation can end in one that is up to 0.1 eV per atom above the lowest, with another gap and another ranking of the magnetic orders.", "The ground state's moments on neptunium are the spins alone, without the orbital moments that spin–orbit coupling brings. The real moments on neptunium, and their order, may be quite different, or they may vanish.", "r²SCAN puts the filled 5f levels of neptunium too high and the empty ones too low, so the real gap may be much wider than r²SCAN's, as it was by 1.5 to 2 eV in our tests of three dioxides.", "r²SCAN can choose the wrong magnetic order, or give one to a crystal that really has none."], "caution": "The crystal's structure or ground state is in some doubt; see the notes after the results.", "values": {"filled_shells": {"Pb 6s": {"electrons_per_atom": 1.0, "centre_eV": -7.47, "lower_mark_eV": -11.0, "upper_mark_eV": -5.3}, "Pb 6p": {"electrons_per_atom": 0.8, "centre_eV": -4.16, "lower_mark_eV": -4.9, "upper_mark_eV": -2.1}, "Np 6d": {"electrons_per_atom": 1.6, "centre_eV": -3.78, "lower_mark_eV": -5.3, "upper_mark_eV": -2.1}, "Np 5f": {"electrons_per_atom": 3.6, "centre_eV": -1.65, "lower_mark_eV": -3.6, "upper_mark_eV": 0.0}, "O 2p": {"electrons_per_atom": 4.7, "centre_eV": -2.56, "lower_mark_eV": -4.7, "upper_mark_eV": -1.0}}, "shares_within_0.3_eV_of_the_valence_band_top_percent": {"Np 5f": 95, "O 2p": 4}, "shares_within_0.3_eV_of_the_conduction_band_bottom_percent": {"Np 5f": 46, "Pb 6s": 23, "O 2p": 21, "Np 6d": 1, "Pb 6p": 1, "the rest": 8}, "shares_of_the_highest_filled_state_percent": {"Np 5f": 92, "O 2p": 7, "the rest": 1}, "shares_of_the_lowest_empty_state_percent": {"Np 5f": 45, "Pb 6s": 23, "O 2p": 22, "Np 6d": 1, "the rest": 10}}, "structure": {"cell": {"a": 5.343, "c": 9.314}, "sites": [["Pb", "2b", 0, 0, 0], ["Mg", "2c", "1/3", "2/3", 0.25], ["Np", "2d", "2/3", "1/3", 0.25], ["O", "12i", 0.0043, 0.3435, 0.6324]], "relaxed_in": "r²SCAN", "starting_structure": "a calculated one from the Alexandria database"}, "ground_state": {"method": "r²SCAN", "program": "our DFT code", "energy_above_hull_meV_per_atom": 66, "magnetic_order": "antiferromagnetic", "kind_of_order_is_decided_in_this_method": false}, "notes_on_the_results": {"notes": ["The remaining notes are on the crystal's structure and ground state.", "The magnetic order is undecided, since the lowest states are too close to rank with confidence."]}, "run_times": {"this_property": ["Our DFT code, r²SCAN single point with density of states (18 atoms, 108 k-points, 864-point k-mesh for the density of states, spin-polarised): 97 s on 16 vCPUs (Intel Xeon)."]}}